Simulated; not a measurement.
{"formula": "SrAu2Ga2", "space_group": "P4/nmm", "property": "electron–phonon coupling and superconductivity", "method": {"name": "Harmonic phonons and their coupling to the electrons by linear response in PBEsol, with spin–orbit coupling, and then the isotropic Eliashberg equations, with an assumed μ* of 0.13, the conventional value (arXiv:cond-mat/9604124), which we take at the phonons' root mean square energy", "program": "dft", "known_error": "In our tests on 11 heavy superconductors it gave 0.4 to 3.4 times the measured transition temperatures, and typically 0.8 times."}, "notes": ["The mesh of phonons stands for a supercell 13 Å wide. The electrons' smearing of 0.4 eV, with which the phonons were calculated, can hide a weak charge-density wave. For the sums over the Fermi surface, the phonons and their coupling were interpolated onto a much denser mesh.", "Our own script gets the gap at 0 K, which is Δ and not 2Δ, from the isotropic transition by Mitrović's fit, the coherence length from that gap, and the penetration depth from λ and the plasma energy, as means over directions for a crystal without defects.", "It's in PBEsol since we don't run r²SCAN's linear response with spin–orbit coupling."], "caution": "Some of these results are doubtful; see the notes after them.", "values": {"electron_phonon_coupling_lambda": 0.68, "lambda_by_the_element_that_moves": {"Sr": 0.07, "Au": 0.41, "Ga": 0.19}, "three_lowest_branches_share_of_lambda_percent": 43, "most_strongly_coupled_share_of_the_zone_that_gives_half_of_lambda_percent": 44, "superconducting_temperature_K": 1.5, "superconducting_temperature_at_other_mu_star_K": {"0.10": 2.0, "0.16": 1.0}, "superconducting_temperature_anisotropic_K": 1.5, "superconducting_temperature_by_mcmillans_formula_K": 1.7, "superconducting_temperature_by_allen_and_dynes_formula_K": 1.8, "superconducting_gap_meV": 0.23, "gap_spread_percent": 31, "london_penetration_depth_nm": 54, "coherence_length_nm": 350, "sommerfeld_coefficient_with_phonon_enhancement_mJ_per_K2_per_mol_of_formula_units": 8.5, "states_of_both_spins_at_fermi_level_per_eV_per_atom": 0.43, "plasma_energy_eV": 4.8, "root_mean_square_fermi_speed_1e6_m_per_s": 0.65, "coupling_weighted_logarithmic_mean_phonon_energy_meV": 6.2, "coupling_weighted_root_mean_square_phonon_energy_meV": 10, "lambda_times_mean_square_phonon_energy_meV2": 69, "phonon_energy_below_which_half_of_lambda_lies_meV": 5.5, "highest_phonon_energy_meV": 24}, "structure": {"origin_choice": 2, "cell": {"a": 4.512, "c": 10.5}, "sites": [["Sr", "2c", 0.25, 0.25, 0.2509], ["Au", "2a", 0.75, 0.25, 0], ["Au", "2c", 0.25, 0.25, 0.6286], ["Ga", "2b", 0.75, 0.25, 0.5], ["Ga", "2c", 0.25, 0.25, 0.8742]], "relaxed_in": "r²SCAN", "starting_structure": "a calculated one from the Materials Project"}, "ground_state": {"method": "r²SCAN", "program": "dft", "energy_above_hull_meV_per_atom": 0, "magnetic_order": "none"}, "notes_on_the_results": {"notes": ["The values aren't for the structure given, but for the one to which it relaxes again in PBEsol without spin–orbit coupling, where its volume is 2.2% smaller.", "The anisotropic transition temperature is from equations that let the gap vary over the Fermi surface, and follow the density of states away from the Fermi level. At a quarter of that temperature, the middle 90% of the states at the Fermi level have gaps of 0.20 to 0.27 meV, a spread of 31% of their mean.", "With an eighth of the points on the mesh for the Fermi surface, λ comes out within 1%, and the transition within 0.1 K. The full mesh's density of states is within 3% of the converged one. The phonons' own mesh wasn't refined. At q = (0, 0, 0.5), q = (0.5, 0, 0.5) and q = (0.5, 0.5, 0.5) in the reciprocal axes of the cell that is given, where a distortion would double the primitive cell, the phonons are merely interpolated, so an instability there could be missed."]}, "run_times": {"this_property": ["PBEsol single point, 2 runs (10 atoms): 9 s (75 k-points) and 17 s (432 k-points) on 4 vCPUs (AMD EPYC).", "PBEsol relaxation (10 atoms, 192 k-points, 5 steps): 16 s on 4 vCPUs (AMD EPYC).", "PBEsol+SOC DFPT electron–phonon coupling with its ground state, Boltzmann resistivity and Eliashberg equations (10 atoms, 216 k-points, 8-point q-mesh, 4,096-point fine k- and q-mesh): 2.6 h on 60 vCPUs (Intel Xeon).", "Together these used 158 vCPU-hours."]}}